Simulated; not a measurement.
{"formula": "CsSrAcBr6", "space_group": "P-31c", "property": "relaxed structure and formation energy", "method": {"name": "r²SCAN+rVV10", "program": "dft", "known_error": "On compounds with a large volume per atom in our tests, it missed measured formation enthalpies by 0.06 eV per atom and volumes by 1.7% on average."}, "notes": ["A learned potential took the relaxation's first steps, and DFT finished it. No distortion of lower symmetry was looked for, except any that an order of spins or orbitals brings, so the crystal may be unstable against one.", "The values with spin–orbit coupling rest on a further run, with no atom moved. All the others leave it out.", "The hull is built from a list of measured and predicted phases of these elements, in the same method. Most of those were relaxed by a learned potential and then loosely by DFT, which in a few left the potential's cell as it was.", "The formation energy is relative to bcc Cs, fcc Sr (ferromagnetic in r²SCAN+rVV10, unlike the real metal; the moments lower that metal by about 8 meV per Sr atom), fcc Ac and solid Br₂.", "Our list of phases has no other structure of this formula, so none was compared.", "Actinium has no stable isotope, so this crystal is radioactive.", "The gap of a halide in r²SCAN+rVV10 is typically 25 to 35% too narrow, by our tests.", "With spin–orbit coupling a gap in r²SCAN+rVV10 is usually too narrow, so it needn't be nearer the real one than the gap without."], "values": {"formation_energy_eV_per_atom": -2.247, "energy_above_hull_meV_per_atom": 102, "cohesive_energy_eV_per_atom": 3.96, "band_gap_eV": 5.23, "gap_is_direct": false, "least_direct_gap_eV": 5.25, "density_g_per_cm3": 3.86, "volume_Å3_per_atom": 44.28, "magnetic_order": "none", "formation_energy_with_spin_orbit_eV_per_atom": -2.243, "band_gap_with_spin_orbit_eV": 5.13, "least_direct_gap_with_spin_orbit_eV": 5.13, "dimensions_of_bonding": 3, "is_polar": false, "nearest_neighbours_Å": {"Ac–Br": 3.04, "Sr–Br": 3.04, "Cs–Br": 3.58}, "neighbours": {"Cs": "6 Br at 3.58 Å [CsBr₆ octahedron, angles 85 to 95°]", "Sr": "6 Br at 3.04 Å [SrBr₆ octahedron, angles 81 to 99°]", "Ac": "6 Br at 3.04 Å [AcBr₆ octahedron, angles 81 to 99°]", "Br": "1 Ac at 3.04 Å, 1 Sr at 3.04 Å and 1 Cs at 3.58 Å"}, "lowest_mixture_of_other_formulas": [{"formula": "CsSr2Br5", "space_group": "P2_1/c", "share_of_atoms": 0.444, "formation_energy_eV_per_atom": -2.363, "structure_is_by_analogy": true}, {"formula": "AcBr3", "space_group": "P6_3/m", "share_of_atoms": 0.333, "formation_energy_eV_per_atom": -2.394, "structure_is_from": "the Materials Project"}, {"formula": "Cs2AcBr5", "space_group": "Pnma", "share_of_atoms": 0.222, "formation_energy_eV_per_atom": -2.255, "structure_is_by_analogy": true}], "energy_above_that_mixture_meV_per_atom": 102}, "structure": {"cell": {"a": 8.01, "c": 14.344}, "sites": [["Cs", "2b", 0, 0, 0], ["Sr", "2c", "1/3", "2/3", 0.25], ["Ac", "2d", "2/3", "1/3", 0.25], ["Br", "12i", 0.0001, 0.3814, 0.6296]], "relaxed_in": "r²SCAN+rVV10", "before_relaxation": {"source": "a calculated one from the Alexandria database", "space_group": "P-31c", "cell": {"a": 8.087, "c": 15.4}, "sites": [["Cs", "2b", 0, 0, 0], ["Sr", "2c", "1/3", "2/3", 0.25], ["Ac", "2d", "2/3", "1/3", 0.25], ["Br", "12i", 0.0022, 0.376, 0.6388]]}}, "notes_on_the_results": {"notes": ["Through its 6 Br, Sr shares edges with 3 Ac. Through its 6 Br, Ac shares edges with 3 Sr. That count leaves out Cs.", "No moments survive from a start with parallel spins.", "The band gap is indirect, from a point near k = (0.27, 0, 0) to Γ. At their nearest, the two edges' k-points lie 0.24 Å⁻¹ apart. The least direct gap lies at Γ. Here k is in the reciprocal axes of the conventional cell."]}, "run_times": {"relaxation_and_ground_state": ["The learned potential PET-MAD, first guess at the structure, which DFT may not use (18 atoms): 11 s on 4 vCPUs (Intel Xeon).", "r²SCAN+rVV10 single point, 2 runs (18 atoms): 59 s (12 k-points) and 2.8 min (18 k-points, spin-polarised) on 4 vCPUs (Intel Xeon).", "r²SCAN+rVV10 relaxation, 2 runs (18 atoms): 46 s (75 k-points, 2 steps) and 3.9 min (18 k-points, 10 steps) on 16 vCPUs (Intel Xeon).", "r²SCAN+rVV10 single point with band energies, 3 runs (18 atoms, 18 k-points): from 30 s (bands at 15 k-points) to 38 s (bands at 30 k-points) on 16 vCPUs (Intel Xeon), summing to 1.7 min.", "r²SCAN+rVV10+SOC single point with band energies, 2 runs (18 atoms, 12 k-points): 2.6 min (bands at 7 k-points) and 12 min (with a search for the band edges over many further k-points) on 16 vCPUs (Intel Xeon).", "Together these used 5.8 vCPU-hours."]}}